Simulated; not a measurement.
{"formula": "TlDySe2", "space_group": "R-3m", "property": "Bader charges", "method": {"name": "r²SCAN+rVV10, with Bader's analysis of the density", "program": "our DFT code", "known_error": "In our tests on ten compounds of lanthanides with 4f in the core, our DFT code's charge on the lanthanide was 0.03 to 0.08 e higher than VASP's, and no other element's differed by more."}, "notes": ["A Bader charge is not an oxidation state: in a salt it's usually smaller, and in an alloy it also counts how the atoms share the space.", "Our own script averages the atoms' charges, and gives any maximum of the density on a bond between two like atoms of a non-metal or metalloid to those atoms.", "The values leave out spin–orbit coupling.", "The remaining notes are on the crystal's structure and ground state.", "Dy is calculated as trivalent, with its 4f electrons held in the core, so their moment and levels are left out. Its PAW file is pslibrary's, regenerated with an added f projector that was set by agreement with VASP.", "The gap in r²SCAN+rVV10 is typically 20 to 30% too narrow, by our tests.", "The ground state's values with spin–orbit coupling are our DFT code's without it, plus the changes that VASP finds in r²SCAN, since our DFT code can't add it with our PAW files that hold 4f electrons in the core."], "structure": {"cell": {"a": 4.127, "c": 23.085}, "sites": [["Tl", "3a", 0, 0, 0], ["Dy", "3b", 0, 0, 0.5], ["Se", "6c", 0, 0, 0.2353]], "relaxed_in": "r²SCAN+rVV10", "starting_structure": "a calculated one from the Materials Project"}, "values": {"mean_charges_e": {"Tl": 0.58, "Dy": 1.87, "Se": -1.22}, "mean_basin_volumes_Å3": {"Tl": 30.3, "Dy": 16.5, "Se": 33.3}}, "ground_state": {"method": "r²SCAN+rVV10", "program": "our DFT code", "energy_above_hull_meV_per_atom": 0, "magnetic_order_without_4f_moments": "none"}, "run_times": {"this_property": ["Our DFT code, r²SCAN+rVV10 single point with Bader charges (4 atoms, 392 k-points): 11 s on 4 vCPUs (AMD EPYC)."]}}